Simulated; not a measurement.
{"formula": "AgSb2O6", "space_group": "C2/m", "property": "electric field gradients and quadrupole couplings", "method": {"name": "r²SCAN", "program": "dft", "known_error": "In our tests on 74 crystals, none a known magnet or with a U, 83 quadrupole couplings lay typically 10% from the measured ones, but small ones can be far off, and in four salts with nearly degenerate d orbitals Fe's Mössbauer splittings were mostly 1.6 to 3 times too large."}, "notes": ["The gradients are for atoms at rest. Vzz is the tensor's principal value of largest size. A coupling is the size of eQVzz/h, for the isotope's tabulated quadrupole moment Q (Stone, IAEA, INDC(NDS)-0833, 2021). A site's number counts its element's sites in the structure's order.", "Spin–orbit coupling is left out, which can move the gradients at and beside Sb. In our tests it moved some heavy elements' by next to nothing, and Bi's in Bi₂Se₃ by over half.", "The gradients are those of the magnetic state, whose order, uneven filling of the orbitals or slight distortion can give a site a gradient or an asymmetry that the structure's symmetry forbids. Where it makes a site's atoms differ, the largest is given. An NQR line leaves out the hyperfine field of that order, which would split it.", "The remaining notes are on the crystal's structure and ground state.", "r²SCAN can choose the wrong magnetic order, or give one to a crystal that really has none."], "caution": "Some of these results are doubtful; see the notes after them.", "structure": {"cell": {"a": 5.233, "b": 9.238, "c": 4.783, "beta": 95.48}, "sites": [["Ag", "2a", 0, 0, 0], ["Sb", "4h", 0, 0.3312, 0.5], ["O", "4i", 0.3483, 0, 0.2752], ["O", "8j", 0.2029, 0.183, 0.7258]], "relaxed_in": "r²SCAN", "starting_structure": "a calculated one, made by putting other elements into a structure from the Materials Project or the Crystallography Open Database and relaxing it with the learned potential PET-OMat"}, "values": {"sites": {"Ag": {"Vzz_1e21_V_per_m2": 16.3, "asymmetry": 0.02}, "Sb": {"Vzz_1e21_V_per_m2": 6.62, "asymmetry": 0.89, "Vzz_axis": "at 67° to its shortest bond (to O)", "isotope": "121Sb", "quadrupole_coupling_size_MHz": 86.9, "highest_NQR_line_MHz": 23.4}, "O1": {"Vzz_1e21_V_per_m2": -12.6, "asymmetry": 0.1, "isotope": "17O", "quadrupole_coupling_size_MHz": 7.81, "highest_NQR_line_MHz": 2.34}, "O2": {"Vzz_1e21_V_per_m2": -10.8, "asymmetry": 0.48, "isotope": "17O", "quadrupole_coupling_size_MHz": 6.68, "highest_NQR_line_MHz": 1.92}}}, "ground_state": {"method": "r²SCAN", "program": "dft", "energy_above_hull_meV_per_atom": 31, "magnetic_order": "antiferromagnetic", "kind_of_order_is_decided_in_this_method": false}, "notes_on_the_results": {"notes": ["By Löwdin's projections, Sb's p orbital along the axis of Vzz holds 0.57 electrons, and the two across it 0.59 each on average. These counts move charge from anions to cations, so they compare only between sites with like neighbours, and to about 0.03 electron. In our tests an imbalance of under 0.2 electron followed the gradient poorly.", "Where the asymmetry is near 1, Vzz's sign and axis say little.", "The remaining notes are on the crystal's structure and ground state.", "The crystal's relaxation began in space group P-31m with 9 atoms in the primitive cell, and didn't keep that symmetry.", "The magnetic order is undecided, since the states that were compared may fill their orbitals differently.", "Against the structure on which the magnetic orders were first compared, the lowest one's relaxation strains the crystal by up to 5.1% and shifts atoms by up to 0.11 Å.", "Without a U, the gap in r²SCAN of a compound with moments on an open d shell can be several times too narrow."]}, "run_times": {"this_property": ["r²SCAN single point with electric field gradients (18 atoms, 600 k-points, spin-polarised): 37 s on 16 vCPUs (AMD EPYC).", "r²SCAN single point (18 atoms, 600 k-points, spin-polarised): 62 s on 16 vCPUs (AMD EPYC).", "Together these used 26 vCPU-minutes."]}}